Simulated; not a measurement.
{"formula": "Ca5Ga2Al3Sn", "space_group": "P-6m2", "property": "electric field gradients and quadrupole couplings", "method": {"name": "r²SCAN", "program": "dft", "known_error": "In our tests on 74 crystals, 83 quadrupole couplings of various elements lay typically 10% from the measured ones, and within 25% four times in five, though small ones can be far off."}, "notes": ["The gradients are for atoms at rest. Vzz is the tensor's principal value of largest size. A coupling is the size of eQVzz/h, for the isotope's tabulated quadrupole moment Q (Stone, IAEA, INDC(NDS)-0833, 2021). A site's number counts its element's sites in the structure's order.", "Spin–orbit coupling is left out, which can move the gradients at and beside Sn. In our tests it moved some heavy elements' by next to nothing, and Bi's in Bi₂Se₃ by over half."], "caution": "Some of these results are doubtful; see the notes after them.", "structure": {"cell": {"a": 5.51, "c": 10.251}, "sites": [["Ca", "1a", 0, 0, 0], ["Ca", "2h", "1/3", "2/3", 0.3244], ["Ca", "2i", "2/3", "1/3", 0.1904], ["Ga", "2g", 0, 0, 0.2948], ["Al", "3k", 0.8299, 0.1701, 0.5], ["Sn", "1c", "1/3", "2/3", 0]], "relaxed_in": "r²SCAN", "starting_structure": "a calculated one from the Open Quantum Materials Database"}, "values": {"sites": {"Ca1": {"Vzz_1e21_V_per_m2": -1.66, "asymmetry": 0.0, "isotope": "43Ca", "quadrupole_coupling_size_MHz": 1.63, "highest_NQR_line_MHz": 0.35}, "Ca2": {"Vzz_1e21_V_per_m2": -0.3, "asymmetry": 0.0, "isotope": "43Ca", "quadrupole_coupling_size_MHz": 0.296, "highest_NQR_line_MHz": 0.063}, "Ca3": {"Vzz_1e21_V_per_m2": -0.04}, "Ga": {"Vzz_1e21_V_per_m2": -2.81, "asymmetry": 0.0, "isotope": "69Ga", "quadrupole_coupling_size_MHz": 11.6, "highest_NQR_line_MHz": 5.81}, "Al": {"Vzz_1e21_V_per_m2": 0.31, "asymmetry": 0.89, "Vzz_axis": "at right angles to c", "isotope": "27Al", "quadrupole_coupling_size_MHz": 1.09, "highest_NQR_line_MHz": 0.293}, "Sn": {"Vzz_1e21_V_per_m2": 2.27, "asymmetry": 0.0}}}, "ground_state": {"method": "r²SCAN", "program": "dft", "energy_above_hull_meV_per_atom": 1, "magnetic_order": "none"}, "notes_on_the_results": {"notes": ["By Löwdin's projections, Al's p orbital along the axis of Vzz holds 0.68 electrons, and the two across it 0.81 each on average. These counts move charge from anions to cations, so they compare only between sites with like neighbours, and to about 0.03 electron. In our tests an imbalance of under 0.2 electron followed the gradient poorly.", "At Ca1, Ca2, Ca3, Ga and Sn, a coarser mesh of k-points may change the gradient by up to a quarter, or by 0.04 × 10²¹ V/m² where it is small.", "At Ca3 the asymmetry comes out as 0.00, and 43Ca's coupling and highest NQR line as 0.035 and 0.007 MHz. Only Vzz is given as a value, and it shows only that the gradient is near zero, since in a metal so small a one may be mostly the k-mesh's noise.", "Where the asymmetry is near 1, Vzz's sign and axis say little."]}, "run_times": {"this_property": ["r²SCAN single point with electric field gradients (11 atoms, 1,008 k-points): 13 s on 16 vCPUs (AMD EPYC).", "r²SCAN single point with electric field gradients (11 atoms, 405 k-points): 21 s on 4 vCPUs (AMD EPYC).", "r²SCAN single point (11 atoms, 405 k-points): 28 s on 4 vCPUs (AMD EPYC).", "Together these used 6.7 vCPU-minutes."]}}